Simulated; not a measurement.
{"material": "HfCo₂ on ZnO(0001)", "family": "contacts to zinc oxide and gallium oxide", "design": {"semiconductor": "ZnO", "face": "(0001)", "contact": "HfCo2"}, "name": "HfCo₂ on ZnO(0001)", "semiconductor": "ZnO", "semiconductor_face": "(0001)", "contact": "HfCo2", "contact_structure": "relaxed from COD 1524140", "contact_space_group": "Fd-3m", "spin": "collinear, started from parallel moments", "terminating_element": null, "segregated_element": null, "method": "Periodic cells of alternating semiconductor and contact, each with two interfaces and its own orientation of the contact, which takes the strain. The learned potential PET-MAD chose each cell's endings and arrangement. Our DFT code then relaxed all but the semiconductor's middle in r²SCAN (PAW, 480 eV). A barrier joins r²SCAN's Fermi level to the bulk's HSE06 band edges through the electrostatic potential in that middle, with spin–orbit coupling in the valence edge. It is the named face's, and the interface energy is the mean of that face's and the opposite one's. The interface energy is against the bulk semiconductor and the strained contact, whose strain energy is r²SCAN's, at the chemical potentials given, which are in the middle of any range that is left free, and against the pure element for any added atoms. What any stress in that crystal adds to their difference is taken out. The comparison with measurements doesn't test that strain energy. The interface energy with no reservoir has each cell at the potentials that favour it least, of those that the two crystals allow. A relaxation has settled once its forces are under 0.12 eV/Å and the next step promises under 0.03 eV, or once they are under 0.35 eV/Å and two steps have gained under 0.03 eV.", "check_against_measurements": {"summary": "This method failed its comparison with measurements on such contacts. Against published electron barriers of 28 contacts on ZnO and β-Ga₂O₃, it was 0.57 eV off (root mean square), and 0.28 eV too low on average. The difference between two contacts was 0.75 eV off, which is worse than the 0.25 eV of predicting none, as it makes barriers vary with the metal far more than measured ones do. Compounds and interface energies are unchecked. That comparison came before the search was made to favour stoichiometric faces, and a rerun of most of its cases was still worse than predicting none. The calculated gaps of ZnO and β-Ga₂O₃ are only 2.50 and 4.19 eV, against a measured 3.35 (as quoted in Allen's thesis, University of Canterbury, 2008) and 4.88 (as quoted by Mock et al., Physical Review B 96, 245205, 2017), so hole barriers are probably too low. So these values are this method's, and aren't known to be a real contact's.", "properties": {}}, "notes": ["on this polar face the barrier is rough, as the potential's slope in the semiconductor's middle is followed in a straight line to the face", "every interface is clean and at 0 K; the search lets the outer 3 to 4 Å of each crystal mix, which for a reactive metal can take up most or all of the contact, as that may be only 11 Å thick", "the search is short and can miss the lowest arrangement, and the barriers have no image lowering or band bending", "the k-mesh is shifted to leave out the zone's centre, so states at a band's very edge aren't sampled; a negative barrier means that the Fermi level lies in the band, and its size is rough", "VASP supplied the band edges' small steps from the k-mesh to the true extrema, and the spin–orbit shift", "in choosing the cells, any more or less O than a stoichiometric face has was priced at whichever end of the semiconductor's range of chemical potentials favours it least", "the search could add or remove outer atoms, so the element that meets the contact needn't be the one that usually ends this face"], "caution": "Some of these results are doubtful; see the notes after them.", "electron_barrier_eV": -1.03, "hole_barrier_eV": 3.53, "hse06_band_gap_eV": 2.5, "interface_energy_J_per_m2": -2.55, "interface_energy_with_no_reservoir_J_per_m2": -0.49, "values_are": "means over the cells", "cells_without_a_result": 0, "barrier_standard_error_eV": 0.27, "barrier_standard_error_is": "from the 0.27 eV by which such a contact's cells usually scatter", "chemical_potentials_against_the_elements_eV": {"Zn": -1.64, "O": -1.64, "Hf": -0.44, "Co": -0.22}, "cells": [{"contact_face": "(111)", "contact_strains_percent": [1.5, 1.5], "area_angstrom2": 63.6, "formula": "Co39Hf27O64Zn56", "electron_barrier_eV": -1.03, "hole_barrier_eV": 3.53, "interface_energy_J_per_m2": -2.55, "rough_electron_barrier_at_the_opposite_face_eV": null, "depth_of_the_deepest_atom_whose_bonding_differs_from_the_bulks_angstrom": 5.5, "k_mesh": [4, 4, 1], "largest_force_eV_per_angstrom": 0.103, "relaxation_settled": true, "thickest_mixed_layer_angstrom": 2.8, "contact_atoms": 66, "contact_atoms_over_3.6_angstrom_from_the_semiconductors": 34, "structure_from_the_learned_potential": {"lattice_angstrom": [[-1.619, 8.415, 0.0], [-6.478, -5.61, 0.0], [0.844, 5.242, 37.363]], "species": ["Co", "Co", "Co", "Co", "Co", "Co", "Co", "Co", "Co", "Hf", "Hf", "Hf", "Co", "Co", "Co", "Hf", "Hf", "Hf", "O", "O", "O", "O", "Zn", "Zn", "Zn", "O", "O", "Hf", "Hf", "O", "Zn", "Zn", "Zn", "Zn", "O", "O", "O", "O", "O", "O", "O", "Zn", "Zn", "Zn", "Zn", "Zn", "Zn", "Zn", "O", "O", "O", "O", "O", "O", "O", "Zn", "Zn", "Zn", "Zn", "Zn", "Zn", "Zn", "O", "O", "O", "O", "O", "O", "O", "Zn", "Zn", "Zn", "Zn", "Zn", "Zn", "Zn", "O", "O", "O", "O", "O", "O", "O", "Zn", "Zn", "Zn", "Zn", "Zn", "Zn", "Zn", "O", "O", "O", "O", "O", "O", "O", "Zn", "Zn", "Zn", "Zn", "Zn", "Zn", "Zn", "O", "O", "O", "O", "O", "O", "O", "Zn", "Zn", "Zn", "Zn", "Zn", "Zn", "Zn", "Zn", "Zn", "Zn", "O", "Zn", "O", "O", "Zn", "O", "Zn", "O", "O", "Zn", "O", "Hf", "O", "Hf", "O", "O", "O", "O", "O", "O", "O", "Hf", "Hf", "Hf", "Co", "Hf", "Co", "Co", "Hf", "Co", "Co", "Co", "Co", "Co", "Co", "Co", "Co", "Co", "Hf", "Hf", "Hf", "Co", "Co", "Co", "Hf", "Hf", "Hf", "Co", "Co", "Co", "Co", "Co", "Co", "Co", "Co", "Co", "Hf", "Hf", "Hf", "Co", "Co", "Co", "Hf", "Hf", "Hf"], "cartesian_positions_angstrom": [[-4.146, -3.244, -15.748], [-3.344, -0.928, -15.733], [-3.364, 5.648, -15.749], [-7.511, 0.543, -15.56], [-2.514, 1.316, -15.56], [-6.555, 2.853, -15.522], [-6.575, -3.658, -15.497], [-1.898, 3.742, -15.475], [-5.023, 0.846, -15.438], [-4.097, 2.935, -14.182], [-6.236, -1.278, -14.174], [-0.794, -0.309, -14.185], [-3.039, -2.308, -13.956], [-6.522, 1.434, -13.502], [-1.454, 2.197, -13.42], [-4.962, -3.945, -13.303], [-3.686, 0.083, -13.067], [-2.493, 5.276, -12.911], [-4.644, -1.821, -12.914], [-4.486, 4.471, -12.818], [-1.935, -1.232, -12.605], [-3.277, 2.034, -12.506], [-6.392, 0.062, -11.611], [-6.954, -2.482, -11.456], [-0.213, 0.708, -11.39], [-2.788, 5.421, -10.819], [-3.444, 0.081, -10.776], [-3.132, 2.057, -10.392], [-1.904, -1.208, -10.329], [-4.775, 3.038, -10.332], [-6.574, 2.144, -10.32], [-5.293, 4.873, -10.033], [-5.069, -1.524, -9.98], [-1.274, 4.565, -9.797], [-1.665, -0.976, -8.357], [-3.16, 1.843, -8.338], [-6.493, 1.873, -8.29], [-4.87, -0.936, -8.102], [-4.881, 4.702, -8.057], [-6.467, -3.721, -8.1], [-1.628, 4.712, -7.955], [-4.879, 2.798, -7.601], [-6.443, -5.561, -7.606], [-3.268, 0.011, -7.525], [-1.547, 2.772, -7.461], [-6.434, 0.088, -7.468], [-4.917, -2.826, -7.408], [-3.285, 5.592, -7.432], [-4.858, -2.806, -5.459], [-6.46, 0.02, -5.518], [-3.224, 0.01, -5.589], [-4.856, 2.785, -5.619], [-0.01, -0.019, -5.615], [-1.641, 2.801, -5.515], [-3.244, 5.626, -5.5], [-6.493, -3.768, -4.903], [-1.605, 4.68, -4.9], [-4.845, -0.928, -4.892], [-6.485, 1.895, -4.905], [-1.61, -0.916, -4.893], [-3.26, 1.872, -4.894], [-4.856, 4.643, -4.899], [-6.478, -3.74, -2.929], [-1.619, 4.675, -2.929], [-4.858, -0.935, -2.929], [-6.478, 1.87, -2.929], [-1.619, -0.935, -2.929], [-3.239, 1.87, -2.929], [-4.858, 4.675, -2.929], [-4.858, -2.805, -2.296], [-6.478, 0.0, -2.296], [-3.239, 0.0, -2.296], [-4.858, 2.805, -2.296], [0.0, 0.0, -2.296], [-1.619, 2.805, -2.296], [-3.239, 5.61, -2.296], [-4.858, -2.805, -0.316], [-6.478, 0.0, -0.316], [-3.239, 0.0, -0.316], [-4.858, 2.805, -0.316], [0.0, 0.0, -0.316], [-1.619, 2.805, -0.316], [-3.239, 5.61, -0.316], [-6.478, -3.74, 0.316], [-1.619, 4.675, 0.316], [-4.858, -0.935, 0.316], [-6.478, 1.87, 0.316], [-1.619, -0.935, 0.316], [-3.239, 1.87, 0.316], [-4.858, 4.675, 0.316], [-6.478, -3.74, 2.296], [-1.619, 4.675, 2.296], [-4.858, -0.935, 2.296], [-6.478, 1.87, 2.296], [-1.619, -0.935, 2.296], [-3.239, 1.87, 2.296], [-4.858, 4.675, 2.296], [-4.858, -2.805, 2.929], [-6.478, 0.0, 2.929], [-3.239, 0.0, 2.929], [-4.858, 2.805, 2.929], [0.0, 0.0, 2.929], [-1.619, 2.805, 2.929], [-3.239, 5.61, 2.929], [-4.831, -2.85, 4.931], [-6.429, 0.035, 4.99], [-3.277, -0.043, 4.965], [-4.884, 2.835, 5.05], [0.028, -0.041, 4.913], [-1.684, 2.896, 4.865], [-3.32, 5.623, 4.931], [-6.462, -3.688, 5.531], [-1.645, 4.797, 5.433], [-4.898, -1.03, 5.591], [-6.478, 1.879, 5.702], [-1.629, -0.986, 5.627], [-3.256, 1.85, 5.231], [-4.874, 4.694, 5.735], [-0.636, 0.462, 7.315], [-1.284, 2.854, 7.388], [-3.031, -0.378, 7.736], [-1.646, 4.768, 7.47], [-4.462, 2.736, 8.125], [-4.754, -1.288, 7.69], [-6.196, 1.808, 7.839], [-6.338, -0.264, 8.1], [-2.866, 1.598, 8.288], [-3.136, 5.948, 8.057], [-4.698, 4.641, 7.839], [-6.263, -4.441, 8.959], [-4.746, -3.034, 8.779], [-2.726, 7.208, 9.626], [-7.231, 2.088, 9.735], [-6.658, 0.096, 9.973], [-1.767, 1.366, 10.142], [-3.321, 2.561, 10.834], [-4.45, -3.108, 10.811], [-0.757, 3.03, 10.946], [-3.108, -0.061, 10.972], [-5.704, 2.474, 11.086], [-0.258, 0.434, 11.339], [-2.813, 5.237, 11.373], [-4.526, 4.167, 11.703], [-7.274, -0.595, 11.768], [-1.548, -1.242, 11.888], [-4.065, -1.626, 12.112], [-4.343, 1.103, 12.25], [-2.144, 2.736, 12.323], [-7.138, 2.089, 12.366], [-5.973, -3.482, 12.442], [-3.7, -3.165, 13.978], [-3.677, 3.214, 14.034], [-5.299, -1.28, 14.053], [-6.834, 0.581, 14.096], [-2.918, -0.829, 14.119], [-2.021, 1.445, 14.176], [-0.391, -0.374, 14.216], [-1.161, 3.719, 14.168], [-6.087, 2.912, 14.23], [-4.477, 1.02, 15.43], [-6.035, -3.658, 15.517], [-2.841, 5.668, 15.115], [-1.798, 0.077, 16.051], [-4.891, 3.925, 15.987], [-6.612, -0.839, 16.036], [-7.202, 1.898, 16.472], [-2.3, 2.926, 16.417], [-3.841, -1.78, 16.44], [-3.107, 0.562, 17.952], [-4.696, -4.119, 17.871], [-1.498, 5.244, 17.935], [-1.464, -1.339, 17.888], [-4.708, 2.425, 17.89], [-6.31, -2.259, 17.939], [-0.654, 1.028, 17.925], [-3.877, 4.792, 17.926], [-5.498, 0.092, 17.894], [-7.121, 1.988, 19.442], [-2.254, 2.915, 19.323], [-3.888, -1.778, 19.428], [-4.513, 1.021, 19.847], [-5.944, -3.723, 19.848], [-2.871, 5.815, 19.865], [-1.745, 0.132, 20.259], [-4.924, 3.835, 20.278], [-6.595, -0.832, 20.244]]}, "structure_relaxed_in_r2scan": {"lattice_angstrom": [[-1.619, 8.415, 0.0], [-6.478, -5.61, 0.0], [0.807, 5.29, 37.835]], "species": ["Co", "Co", "Co", "Co", "Co", "Co", "Co", "Co", "Co", "Hf", "Hf", "Hf", "Co", "Co", "Co", "Hf", "Hf", "Hf", "O", "O", "O", "O", "Zn", "Zn", "Zn", "O", "O", "Hf", "Hf", "O", "Zn", "Zn", "Zn", "Zn", "O", "O", "O", "O", "O", "O", "O", "Zn", "Zn", "Zn", "Zn", "Zn", "Zn", "Zn", "O", "O", "O", "O", "O", "O", "O", "Zn", "Zn", "Zn", "Zn", "Zn", "Zn", "Zn", "O", "O", "O", "O", "O", "O", "O", "Zn", "Zn", "Zn", "Zn", "Zn", "Zn", "Zn", "O", "O", "O", "O", "O", "O", "O", "Zn", "Zn", "Zn", "Zn", "Zn", "Zn", "Zn", "O", "O", "O", "O", "O", "O", "O", "Zn", "Zn", "Zn", "Zn", "Zn", "Zn", "Zn", "O", "O", "O", "O", "O", "O", "O", "Zn", "Zn", "Zn", "Zn", "Zn", "Zn", "Zn", "Zn", "Zn", "Zn", "O", "Zn", "O", "O", "Zn", "O", "Zn", "O", "O", "Zn", "O", "Hf", "O", "Hf", "O", "O", "O", "O", "O", "O", "O", "Hf", "Hf", "Hf", "Co", "Hf", "Co", "Co", "Hf", "Co", "Co", "Co", "Co", "Co", "Co", "Co", "Co", "Co", "Hf", "Hf", "Hf", "Co", "Co", "Co", "Hf", "Hf", "Hf", "Co", "Co", "Co", "Co", "Co", "Co", "Co", "Co", "Co", "Hf", "Hf", "Hf", "Co", "Co", "Co", "Hf", "Hf", "Hf"], "cartesian_positions_angstrom": [[-4.094, -3.296, -15.925], [-3.275, -0.944, -15.9], [-3.272, 5.579, -15.884], [-7.381, 0.472, -15.856], [-2.462, 1.312, -15.776], [-6.521, 2.782, -15.768], [-6.541, -3.763, -15.756], [-1.771, 3.658, -15.79], [-4.934, 0.87, -15.722], [-4.039, 2.93, -14.306], [-6.265, -1.242, -14.202], [-0.737, -0.451, -14.331], [-2.905, -2.342, -14.029], [-6.432, 1.351, -13.798], [-1.385, 2.217, -13.716], [-4.959, -3.914, -13.458], [-3.626, 0.064, -13.166], [-2.525, 5.223, -12.777], [-4.573, -1.833, -13.083], [-4.483, 4.411, -12.903], [-1.786, -1.207, -12.6], [-3.253, 2.014, -12.601], [-6.344, 0.175, -11.731], [-7.001, -2.593, -11.606], [-0.088, 0.562, -11.508], [-2.837, 5.436, -10.766], [-3.41, 0.082, -10.874], [-3.239, 2.09, -10.457], [-1.915, -1.172, -10.309], [-4.881, 3.056, -10.339], [-6.623, 2.006, -10.133], [-5.348, 4.921, -10.028], [-5.106, -1.429, -10.056], [-1.327, 4.369, -9.896], [-1.667, -0.948, -8.336], [-3.195, 1.848, -8.388], [-6.496, 1.879, -8.156], [-4.877, -0.921, -8.122], [-4.88, 4.714, -8.048], [-6.468, -3.722, -8.012], [-1.62, 4.707, -8.026], [-4.865, 2.824, -7.585], [-6.471, -5.555, -7.557], [-3.287, 0.032, -7.539], [-1.583, 2.778, -7.51], [-6.458, 0.047, -7.469], [-4.905, -2.798, -7.423], [-3.262, 5.591, -7.462], [-4.856, -2.795, -5.456], [-6.469, 0.012, -5.508], [-3.228, 0.015, -5.598], [-4.851, 2.79, -5.597], [-0.018, -0.017, -5.565], [-1.653, 2.808, -5.534], [-3.241, 5.629, -5.517], [-6.499, -3.748, -4.918], [-1.615, 4.677, -4.902], [-4.847, -0.92, -4.893], [-6.483, 1.892, -4.908], [-1.623, -0.92, -4.892], [-3.255, 1.875, -4.894], [-4.857, 4.654, -4.905], [-6.478, -3.74, -2.929], [-1.619, 4.675, -2.929], [-4.858, -0.935, -2.929], [-6.478, 1.87, -2.929], [-1.619, -0.935, -2.929], [-3.239, 1.87, -2.929], [-4.858, 4.675, -2.929], [-4.858, -2.805, -2.296], [-6.478, 0.0, -2.296], [-3.239, 0.0, -2.296], [-4.858, 2.805, -2.296], [0.0, 0.0, -2.296], [-1.619, 2.805, -2.296], [-3.239, 5.61, -2.296], [-4.858, -2.805, -0.316], [-6.478, 0.0, -0.316], [-3.239, 0.0, -0.316], [-4.858, 2.805, -0.316], [0.0, 0.0, -0.316], [-1.619, 2.805, -0.316], [-3.239, 5.61, -0.316], [-6.478, -3.74, 0.316], [-1.619, 4.675, 0.316], [-4.858, -0.935, 0.316], [-6.478, 1.87, 0.316], [-1.619, -0.935, 0.316], [-3.239, 1.87, 0.316], [-4.858, 4.675, 0.316], [-6.478, -3.74, 2.296], [-1.619, 4.675, 2.296], [-4.858, -0.935, 2.296], [-6.478, 1.87, 2.296], [-1.619, -0.935, 2.296], [-3.239, 1.87, 2.296], [-4.858, 4.675, 2.296], [-4.858, -2.805, 2.929], [-6.478, 0.0, 2.929], [-3.239, 0.0, 2.929], [-4.858, 2.805, 2.929], [0.0, 0.0, 2.929], [-1.619, 2.805, 2.929], [-3.239, 5.61, 2.929], [-4.821, -2.844, 4.932], [-6.41, 0.014, 4.988], [-3.267, -0.037, 4.933], [-4.896, 2.848, 5.006], [0.042, -0.065, 4.888], [-1.683, 2.887, 4.885], [-3.307, 5.636, 4.942], [-6.442, -3.737, 5.494], [-1.636, 4.808, 5.455], [-4.86, -1.025, 5.628], [-6.465, 1.866, 5.691], [-1.617, -0.96, 5.652], [-3.281, 1.849, 5.244], [-4.859, 4.696, 5.743], [-0.532, 0.421, 7.349], [-1.387, 2.756, 7.297], [-2.939, -0.384, 7.773], [-1.583, 4.674, 7.498], [-4.492, 2.67, 8.07], [-4.68, -1.292, 7.739], [-6.276, 1.802, 7.84], [-6.283, -0.281, 8.132], [-2.828, 1.64, 8.344], [-3.072, 5.717, 8.27], [-4.681, 4.613, 7.856], [-6.256, -4.4, 8.986], [-4.726, -3.053, 8.819], [-2.743, 7.219, 9.515], [-7.237, 2.087, 9.772], [-6.657, 0.092, 9.992], [-1.76, 1.42, 10.166], [-3.32, 2.579, 10.916], [-4.449, -3.154, 10.871], [-0.754, 3.05, 10.971], [-3.063, -0.023, 10.984], [-5.692, 2.481, 11.081], [-0.267, 0.419, 11.318], [-2.872, 5.274, 11.316], [-4.54, 4.173, 11.734], [-7.318, -0.593, 11.774], [-1.551, -1.215, 11.903], [-4.12, -1.636, 12.218], [-4.352, 1.118, 12.231], [-2.12, 2.714, 12.434], [-7.13, 2.06, 12.41], [-5.997, -3.514, 12.465], [-3.668, -3.175, 14.123], [-3.665, 3.272, 14.169], [-5.325, -1.27, 14.108], [-6.855, 0.565, 14.179], [-2.917, -0.819, 14.2], [-2.02, 1.403, 14.215], [-0.396, -0.367, 14.289], [-1.18, 3.746, 14.282], [-6.049, 2.954, 14.265], [-4.472, 1.032, 15.511], [-6.04, -3.657, 15.594], [-2.827, 5.69, 15.202], [-1.771, 0.119, 16.171], [-4.96, 3.872, 16.143], [-6.563, -0.828, 16.145], [-7.196, 1.904, 16.616], [-2.296, 2.982, 16.581], [-3.834, -1.775, 16.592], [-3.094, 0.587, 18.093], [-4.69, -4.107, 18.087], [-1.457, 5.249, 18.064], [-1.456, -1.297, 18.062], [-4.707, 2.441, 18.088], [-6.3, -2.238, 18.076], [-0.642, 1.05, 18.075], [-3.885, 4.795, 18.082], [-5.494, 0.105, 18.084], [-7.102, 1.997, 19.597], [-2.271, 2.927, 19.513], [-3.87, -1.775, 19.588], [-4.44, 1.028, 20.072], [-6.021, -3.647, 20.036], [-2.8, 5.76, 20.06], [-1.716, 0.138, 20.539], [-4.921, 3.842, 20.631], [-6.579, -0.837, 20.516]]}}], "notes_on_the_results": {"why_null": "Values of rough_electron_barrier_at_the_opposite_face_eV that aren't known to be sound are left out.", "notes": ["in cell 1 one or more of the contact's atoms have at least four O neighbours, as in their oxide, which the mixed layer's thickness can miss; the barrier is that of this reacted interface", "in cell 1 the two interfaces together hold much more O than the semiconductor's formula gives, as the search could add and remove atoms; a real contact with less O to draw on could have another barrier", "at electron barriers under 0.37 eV the Fermi level is inside r²SCAN's own conduction band, whose electrons may hold the barrier up", "in its cell the two crystals have mixed, so the interface isn't abrupt: the barrier there is that of the mixed layer found, and not of the contact's own crystal and face, and the interface energy includes the heat of that reaction, as far as this thin cell and short search let it go", "the search could add or remove atoms at the chemical potentials given, as if from a reservoir, and the interface energy includes what that gained; had the two crystals been their only source, with pure elements left over, the same cells would give −0.49 J/m², or less if those elements reacted in turn", "the learned potential has no spin; in r²SCAN the moments were started parallel, and some may have turned over; no other start was tried, though another order may lie lower, and the real crystal may be antiferromagnetic or nonmagnetic"]}, "run_times": ["structure search with the learned potential PET-MAD (186 atoms): 898 s on 16 vCPUs (AMD EPYC).", "r²SCAN relaxation in our DFT code (186 atoms): 1,555 s on 16 vCPUs (Intel Xeon).", "r²SCAN single point in our DFT code (186 atoms): 8,054 s on 60 vCPUs (Intel Xeon).", "r²SCAN relaxation of the bulk contact, strained and unstrained, in our DFT code (6 atoms): 273 s on 4 vCPUs (Intel Xeon)."]}